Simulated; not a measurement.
{"material": "amorphous Ti₀.₆Ga₀.₄O₁.₃₁N₀.₃₃ on 4H-SiC", "family": "amorphous insulators on GaN and silicon carbide", "design": {"channel": "4H-SiC", "host": "Ti", "guest": "Ga", "share": 0.4, "nitrogen": 0.2}, "what": "one periodic stack of amorphous Ti₀.₆Ga₀.₄O₁.₃₁N₀.₃₃ and 4H-SiC(0001), with two interfaces", "formula": "Ga16Ti24C120H24N16O60Si120", "method": "Quenched from the melt with the learned potential PET-MAD, and partly relaxed in r²SCAN with the channel's inner planes held. The barriers use this stack's line-up, HSE06 edges for the channel, and dielectric-dependent PBE0 edges for the vibrating glass. The channel is two mirrored halves, whose backs are capped with hydrogen and face each other across a gap.", "check_against_measurements": {"summary": "Barriers for holes were compared with 18 photoemission values from three groups, mostly of simple oxides on GaN. A change of insulator within one group's values was 0.63 eV off, against 1.03 eV for predicting no change, but among the metal oxides alone it was hardly better than predicting no change. Barriers for electrons failed the same check (1.6 eV off, no better than no change), and oxynitrides, the interface's own dipole and the other properties are unchecked.", "properties": {"barrier for holes": {"bar": "missed, with an error in a change of 0.63 eV, where 0.5 was allowed and predicting no change gives 1.03", "least_change_taken_as_resolved": "0.65 eV"}}, "failed": {"barrier for electrons": "an error in a change of 1.63 eV, against a bar of 0.50 and 1.60 for predicting no change"}}, "known_limit": "Against 12 measured cases on GaN and SiC, ten of this method's conduction edges were within about 0.8 eV, as often high as low. MgO's was about 3 eV too low, and that of an oxide of Al and Ti 1.5 eV too high. So a change in the barrier for electrons between insulators was no better than predicting none.", "caveats": ["By our own rule, a cell is partly crystallised if its cations' strongest Bragg peak is over half a perfect crystal's. Glassy ones have 0.15 to 0.4 of it, and some lie between.", "The hybrid's gaps of these glasses can miss those of real films by about 2 eV either way. Silica's is 9.9 eV against a measured 8.9 (Afanas'ev and Stesmans, 2000), and MgO's barriers on GaN are 2.3 eV for holes and 0.1 for electrons, against a measured 1.2 and 2.8 (Supardan and colleagues, 2019)."], "quench_ps": 13.8, "partly_crystallised": false, "strongest_bragg_peak_of_the_cations": 0.272, "barriers_ev": {"electrons": -0.368, "holes": 1.276}, "r2scan_gap_at_one_k_point_ev": 1.471, "largest_force_left_ev_angstrom": 0.345, "structure_from_learned_potential": {"lattice_angstrom": [[9.228, 5.328, 0.0], [-9.228, 5.328, 0.0], [0.0, 0.0, 45.131]], "sites_fractional": [["Si", 0.0078, 0.507, 0.608], ["Si", 0.1714, 0.843, 0.609], ["Si", 0.0051, 0.0083, 0.6076], ["Si", 0.1719, 0.3412, 0.6074], ["Si", 0.3383, 0.6749, 0.6078], ["Si", 0.3357, 0.1734, 0.6069], ["Si", 0.5044, 0.5093, 0.6073], ["Si", 0.6715, 0.8446, 0.608], ["Si", 0.5017, 0.0049, 0.6062], ["Si", 0.6671, 0.3348, 0.6062], ["Si", 0.8362, 0.6683, 0.6101], ["Si", 0.8351, 0.1756, 0.6061], ["C", 0.1712, 0.675, 0.594], ["C", 0.336, 0.0068, 0.5931], ["C", 0.1698, 0.1732, 0.593], ["C", 0.3367, 0.5067, 0.5933], ["C", 0.504, 0.839, 0.5929], ["C", 0.5035, 0.3404, 0.5931], ["C", 0.673, 0.6756, 0.5948], ["C", 0.8377, 0.0083, 0.5934], ["C", 0.6686, 0.171, 0.5923], ["C", 0.8367, 0.5033, 0.5944], ["C", 0.0008, 0.8371, 0.595], ["C", 0.0042, 0.3391, 0.5934], ["Si", 0.1675, 0.6684, 0.5521], ["Si", 0.3333, 0.0008, 0.5516], ["Si", 0.167, 0.1677, 0.5514], ["Si", 0.3337, 0.501, 0.5516], ["Si", 0.5005, 0.8338, 0.5514], ["Si", 0.5003, 0.3344, 0.5514], ["Si", 0.6682, 0.6685, 0.5522], ["Si", 0.834, 0.0013, 0.5516], ["Si", 0.6669, 0.1672, 0.5509], ["Si", 0.834, 0.501, 0.552], ["Si", 0.9997, 0.8335, 0.5524], ["Si", 0.0009, 0.3342, 0.5515], ["C", 0.1667, 0.5, 0.5376], ["C", 0.3333, 0.8333, 0.5376], ["C", 0.1667, 1.0, 0.5376], ["C", 0.3333, 0.3333, 0.5376], ["C", 0.5, 0.6667, 0.5376], ["C", 0.5, 0.1667, 0.5376], ["C", 0.6667, 0.5, 0.5376], ["C", 0.8333, 0.8333, 0.5376], ["C", 0.6667, 1.0, 0.5376], ["C", 0.8333, 0.3333, 0.5376], ["C", 0.0, 0.6667, 0.5376], ["C", 0.0, 0.1667, 0.5376], ["Si", 0.1667, 0.5, 0.4956], ["Si", 0.3333, 0.8333, 0.4956], ["Si", 0.1667, 1.0, 0.4956], ["Si", 0.3333, 0.3333, 0.4956], ["Si", 0.5, 0.6667, 0.4956], ["Si", 0.5, 0.1667, 0.4956], ["Si", 0.6667, 0.5, 0.4956], ["Si", 0.8333, 0.8333, 0.4956], ["Si", 0.6667, 1.0, 0.4956], ["Si", 0.8333, 0.3333, 0.4956], ["Si", 0.0, 0.6667, 0.4956], ["Si", 0.0, 0.1667, 0.4956], ["C", 0.1667, 0.6667, 0.4817], ["C", 0.3333, 0.0, 0.4817], ["C", 0.1667, 0.1667, 0.4817], ["C", 0.3333, 0.5, 0.4817], ["C", 0.5, 0.8333, 0.4817], ["C", 0.5, 0.3333, 0.4817], ["C", 0.6667, 0.6667, 0.4817], ["C", 0.8333, 0.0, 0.4817], ["C", 0.6667, 0.1667, 0.4817], ["C", 0.8333, 0.5, 0.4817], ["C", 0.0, 0.8333, 0.4817], ["C", 0.0, 0.3333, 0.4817], ["Si", 0.1667, 0.6667, 0.4398], ["Si", 0.3333, 0.0, 0.4398], ["Si", 0.1667, 0.1667, 0.4398], ["Si", 0.3333, 0.5, 0.4398], ["Si", 0.5, 0.8333, 0.4398], ["Si", 0.5, 0.3333, 0.4398], ["Si", 0.6667, 0.6667, 0.4398], ["Si", 0.8333, 0.0, 0.4398], ["Si", 0.6667, 0.1667, 0.4398], ["Si", 0.8333, 0.5, 0.4398], ["Si", 0.0, 0.8333, 0.4398], ["Si", 0.0, 0.3333, 0.4398], ["C", 1.0, 0.5, 0.426], ["C", 0.1667, 0.8333, 0.426], ["C", 0.0, 0.0, 0.426], ["C", 0.1667, 0.3333, 0.426], ["C", 0.3333, 0.6667, 0.426], ["C", 0.3333, 0.1667, 0.426], ["C", 0.5, 0.5, 0.426], ["C", 0.6667, 0.8333, 0.426], ["C", 0.5, 1.0, 0.426], ["C", 0.6667, 0.3333, 0.426], ["C", 0.8333, 0.6667, 0.426], ["C", 0.8333, 0.1667, 0.426], ["Si", 1.0, 0.5, 0.3841], ["Si", 0.1667, 0.8333, 0.3841], ["Si", 0.0, 0.0, 0.3841], ["Si", 0.1667, 0.3333, 0.3841], ["Si", 0.3333, 0.6667, 0.3841], ["Si", 0.3333, 0.1667, 0.3841], ["Si", 0.5, 0.5, 0.3841], ["Si", 0.6667, 0.8333, 0.3841], ["Si", 0.5, 1.0, 0.3841], ["Si", 0.6667, 0.3333, 0.3841], ["Si", 0.8333, 0.6667, 0.3841], ["Si", 0.8333, 0.1667, 0.3841], ["C", 0.1667, 0.6667, 0.3701], ["C", 0.3333, 0.0, 0.3701], ["C", 0.1667, 0.1667, 0.3701], ["C", 0.3333, 0.5, 0.3701], ["C", 0.5, 0.8333, 0.3701], ["C", 0.5, 0.3333, 0.3701], ["C", 0.6667, 0.6667, 0.3701], ["C", 0.8333, 0.0, 0.3701], ["C", 0.6667, 0.1667, 0.3701], ["C", 0.8333, 0.5, 0.3701], ["C", 0.0, 0.8333, 0.3701], ["C", 0.0, 0.3333, 0.3701], ["H", 0.1667, 0.6667, 0.3464], ["H", 0.3333, 0.0, 0.3464], ["H", 0.1667, 0.1667, 0.3464], ["H", 0.3333, 0.5, 0.3464], ["H", 0.5, 0.8333, 0.3464], ["H", 0.5, 0.3333, 0.3464], ["H", 0.6667, 0.6667, 0.3464], ["H", 0.8333, 0.0, 0.3464], ["H", 0.6667, 0.1667, 0.3464], ["H", 0.8333, 0.5, 0.3464], ["H", 0.0, 0.8333, 0.3464], ["H", 0.0, 0.3333, 0.3464], ["Si", 0.9983, 0.5057, 0.9994], ["Si", 0.1649, 0.8334, 0.0009], ["Si", 0.0001, 0.0057, 0.0001], ["Si", 0.1672, 0.3369, 0.9999], ["Si", 0.3334, 0.6702, 0.0003], ["Si", 0.3287, 0.1692, 0.0012], ["Si", 0.4959, 0.5019, 0.9989], ["Si", 0.665, 0.8356, 0.9994], ["Si", 0.4993, 0.0068, 0.0012], ["Si", 0.666, 0.3345, 0.9996], ["Si", 0.829, 0.6651, 0.9994], ["Si", 0.8303, 0.1674, 0.0008], ["C", 0.1657, 0.6677, 0.0141], ["C", 0.3303, 0.0018, 0.0147], ["C", 0.1646, 0.1709, 0.0149], ["C", 0.332, 0.5031, 0.0143], ["C", 0.4987, 0.8372, 0.014], ["C", 0.4993, 0.3363, 0.0131], ["C", 0.6641, 0.6677, 0.0131], ["C", 0.8322, 0.0016, 0.0139], ["C", 0.666, 0.1699, 0.0149], ["C", 0.8317, 0.5011, 0.0142], ["C", 0.9974, 0.8347, 0.0129], ["C", 0.999, 0.337, 0.0126], ["Si", 0.1665, 0.6666, 0.0559], ["Si", 0.3328, 0.0001, 0.0561], ["Si", 0.1663, 0.1676, 0.0561], ["Si", 0.3333, 0.5005, 0.0558], ["Si", 0.4998, 0.8338, 0.0557], ["Si", 0.5003, 0.3343, 0.0553], ["Si", 0.666, 0.6666, 0.0552], ["Si", 0.833, 0.0001, 0.0557], ["Si", 0.6666, 0.1673, 0.0561], ["Si", 0.8331, 0.5, 0.0557], ["Si", 0.9993, 0.8335, 0.0554], ["Si", 0.9999, 0.3343, 0.0553], ["C", 0.1667, 0.5, 0.0696], ["C", 0.3333, 0.8333, 0.0696], ["C", 0.1667, 1.0, 0.0696], ["C", 0.3333, 0.3333, 0.0696], ["C", 0.5, 0.6667, 0.0696], ["C", 0.5, 0.1667, 0.0696], ["C", 0.6667, 0.5, 0.0696], ["C", 0.8333, 0.8333, 0.0696], ["C", 0.6667, 1.0, 0.0696], ["C", 0.8333, 0.3333, 0.0696], ["C", 0.0, 0.6667, 0.0696], ["C", 0.0, 0.1667, 0.0696], ["Si", 0.1667, 0.5, 0.1116], ["Si", 0.3333, 0.8333, 0.1116], ["Si", 0.1667, 1.0, 0.1116], ["Si", 0.3333, 0.3333, 0.1116], ["Si", 0.5, 0.6667, 0.1116], ["Si", 0.5, 0.1667, 0.1116], ["Si", 0.6667, 0.5, 0.1116], ["Si", 0.8333, 0.8333, 0.1116], ["Si", 0.6667, 1.0, 0.1116], ["Si", 0.8333, 0.3333, 0.1116], ["Si", 0.0, 0.6667, 0.1116], ["Si", 0.0, 0.1667, 0.1116], ["C", 0.1667, 0.6667, 0.1256], ["C", 0.3333, 0.0, 0.1256], ["C", 0.1667, 0.1667, 0.1256], ["C", 0.3333, 0.5, 0.1256], ["C", 0.5, 0.8333, 0.1256], ["C", 0.5, 0.3333, 0.1256], ["C", 0.6667, 0.6667, 0.1256], ["C", 0.8333, 0.0, 0.1256], ["C", 0.6667, 0.1667, 0.1256], ["C", 0.8333, 0.5, 0.1256], ["C", 0.0, 0.8333, 0.1256], ["C", 0.0, 0.3333, 0.1256], ["Si", 0.1667, 0.6667, 0.1674], ["Si", 0.3333, 0.0, 0.1674], ["Si", 0.1667, 0.1667, 0.1674], ["Si", 0.3333, 0.5, 0.1674], ["Si", 0.5, 0.8333, 0.1674], ["Si", 0.5, 0.3333, 0.1674], ["Si", 0.6667, 0.6667, 0.1674], ["Si", 0.8333, 0.0, 0.1674], ["Si", 0.6667, 0.1667, 0.1674], ["Si", 0.8333, 0.5, 0.1674], ["Si", 0.0, 0.8333, 0.1674], ["Si", 0.0, 0.3333, 0.1674], ["C", 1.0, 0.5, 0.1812], ["C", 0.1667, 0.8333, 0.1812], ["C", 0.0, 0.0, 0.1812], ["C", 0.1667, 0.3333, 0.1812], ["C", 0.3333, 0.6667, 0.1812], ["C", 0.3333, 0.1667, 0.1812], ["C", 0.5, 0.5, 0.1812], ["C", 0.6667, 0.8333, 0.1812], ["C", 0.5, 1.0, 0.1812], ["C", 0.6667, 0.3333, 0.1812], ["C", 0.8333, 0.6667, 0.1812], ["C", 0.8333, 0.1667, 0.1812], ["Si", 1.0, 0.5, 0.2232], ["Si", 0.1667, 0.8333, 0.2232], ["Si", 0.0, 0.0, 0.2232], ["Si", 0.1667, 0.3333, 0.2232], ["Si", 0.3333, 0.6667, 0.2232], ["Si", 0.3333, 0.1667, 0.2232], ["Si", 0.5, 0.5, 0.2232], ["Si", 0.6667, 0.8333, 0.2232], ["Si", 0.5, 1.0, 0.2232], ["Si", 0.6667, 0.3333, 0.2232], ["Si", 0.8333, 0.6667, 0.2232], ["Si", 0.8333, 0.1667, 0.2232], ["C", 0.1667, 0.6667, 0.2371], ["C", 0.3333, 0.0, 0.2371], ["C", 0.1667, 0.1667, 0.2371], ["C", 0.3333, 0.5, 0.2371], ["C", 0.5, 0.8333, 0.2371], ["C", 0.5, 0.3333, 0.2371], ["C", 0.6667, 0.6667, 0.2371], ["C", 0.8333, 0.0, 0.2371], ["C", 0.6667, 0.1667, 0.2371], ["C", 0.8333, 0.5, 0.2371], ["C", 0.0, 0.8333, 0.2371], ["C", 0.0, 0.3333, 0.2371], ["H", 0.1667, 0.6667, 0.2608], ["H", 0.3333, 0.0, 0.2608], ["H", 0.1667, 0.1667, 0.2608], ["H", 0.3333, 0.5, 0.2608], ["H", 0.5, 0.8333, 0.2608], ["H", 0.5, 0.3333, 0.2608], ["H", 0.6667, 0.6667, 0.2608], ["H", 0.8333, 0.0, 0.2608], ["H", 0.6667, 0.1667, 0.2608], ["H", 0.8333, 0.5, 0.2608], ["H", 0.0, 0.8333, 0.2608], ["H", 0.0, 0.3333, 0.2608], ["O", 0.9555, 0.3353, 0.8563], ["Ti", 0.9952, 0.3551, 0.8984], ["Ti", 0.493, 0.4465, 0.8994], ["O", 0.6466, 0.0578, 0.6915], ["Ti", 0.8073, 0.498, 0.9383], ["O", 0.0252, 0.2222, 0.9131], ["O", 0.4728, 0.4992, 0.9627], ["Ga", 0.2914, 0.1624, 0.736], ["O", 0.6867, 0.8781, 0.6442], ["O", 0.4928, 0.9695, 0.7599], ["O", 0.325, 0.6337, 0.7563], ["O", 0.2109, 0.5055, 0.697], ["Ga", 0.3079, 0.7986, 0.7655], ["N", 0.3369, 0.6723, 0.961], ["Ti", 0.2193, 0.454, 0.735], ["N", 0.4879, 0.2364, 0.7425], ["O", 0.2688, 0.5482, 0.8378], ["Ti", 0.8294, 0.7862, 0.8228], ["O", 0.8325, 0.9556, 0.8111], ["N", 0.3589, 0.6866, 0.6456], ["O", 0.9664, 0.943, 0.7452], ["O", 0.0085, 0.0238, 0.9643], ["Ti", 0.9745, 0.1272, 0.7254], ["Ti", 0.3322, 0.1441, 0.8806], ["O", 0.2771, 0.7974, 0.8075], ["N", 0.8302, 0.3452, 0.9139], ["Ti", 0.4704, 0.8612, 0.6702], ["Ga", 0.8009, 0.2883, 0.8287], ["O", 0.6476, 0.3157, 0.6429], ["O", 0.3499, 0.8753, 0.6957], ["O", 0.4749, 0.8699, 0.8571], ["Ga", 0.3289, 0.0069, 0.9483], ["O", 0.8378, 0.9531, 0.7009], ["O", 0.6756, 0.5983, 0.8146], ["O", 0.8229, 0.146, 0.7444], ["N", 0.2167, 0.9595, 0.8622], ["Ti", 0.1836, 0.1832, 0.6688], ["O", 0.1756, 0.2525, 0.7402], ["O", 0.957, 0.4199, 0.8024], ["N", 0.5433, 0.7739, 0.8024], ["O", 0.0177, 0.5061, 0.6437], ["Ga", 0.19, 0.8838, 0.684], ["O", 0.1758, 0.8311, 0.9642], ["O", 0.7653, 0.6331, 0.7154], ["O", 0.8338, 0.647, 0.6466], ["N", 0.9971, 0.816, 0.8062], ["O", 0.6339, 0.3876, 0.6939], ["Ga", 0.0871, 0.5025, 0.8336], ["Ga", 0.0675, 0.8691, 0.893], ["O", 0.8751, 0.3977, 0.6898], ["Ga", 0.3937, 0.7336, 0.8279], ["N", 0.9987, 0.6717, 0.9088], ["Ga", 0.6325, 0.9892, 0.7293], ["Ti", 0.686, 0.9517, 0.7895], ["O", 0.1777, 0.3518, 0.6443], ["O", 0.0024, 0.5333, 0.9628], ["O", 0.4952, 0.1444, 0.8888], ["Ti", 0.8701, 0.585, 0.875], ["Ti", 0.3235, 0.5076, 0.9418], ["O", 0.8275, 0.1835, 0.6435], ["Ga", 0.5149, 0.6724, 0.766], ["Ga", 0.0421, 0.396, 0.6724], ["N", 0.5019, 0.0192, 0.9627], ["Ti", 0.615, 0.4294, 0.7347], ["N", 0.6642, 0.8485, 0.7493], ["Ga", 0.7876, 0.8038, 0.7271], ["Ga", 0.1452, 0.8244, 0.8305], ["O", 0.7641, 0.4127, 0.7562], ["Ti", 0.3907, 0.5661, 0.6712], ["Ti", 0.8583, 0.5792, 0.683], ["O", 0.143, 0.7807, 0.751], ["O", 0.6568, 0.8376, 0.9637], ["Ti", 0.7024, 0.1848, 0.9388], ["N", 0.3307, 0.1892, 0.6448], ["O", 0.5082, 0.2631, 0.8071], ["O", 0.3173, 0.8308, 0.9156], ["O", 0.7433, 0.4102, 0.8476], ["N", 0.012, 0.0325, 0.6458], ["N", 0.5101, 0.5164, 0.6453], ["Ti", 0.4923, 0.3555, 0.664], ["O", 0.8192, 0.165, 0.9645], ["O", 0.0249, 0.7158, 0.6943], ["Ti", 0.8554, 0.0316, 0.6638], ["O", 0.4484, 0.5802, 0.9077], ["O", 0.5055, 0.7244, 0.6927], ["O", 0.6948, 0.509, 0.9042], ["O", 0.1967, 0.0559, 0.7002], ["O", 0.819, 0.6421, 0.9636], ["O", 0.867, 0.7444, 0.8626], ["Ti", 0.0779, 0.8907, 0.7678], ["Ti", 0.5863, 0.4143, 0.8297], ["N", 0.0088, 0.2109, 0.6891], ["O", 0.9853, 0.9734, 0.9058], ["O", 0.1614, 0.5187, 0.915], ["O", 0.4526, 0.3594, 0.8615], ["O", 0.6115, 0.9921, 0.9139], ["N", 0.6811, 0.3337, 0.9613], ["O", 0.1789, 0.8604, 0.6441], ["O", 0.2413, 0.0559, 0.7719], ["O", 0.3105, 0.155, 0.9655], ["O", 0.505, 0.0054, 0.642], ["Ga", 0.7159, 0.239, 0.6723], ["O", 0.5043, 0.5103, 0.7503], ["Ti", 0.102, 0.1144, 0.9303], ["Ti", 0.8656, 0.3298, 0.7665], ["Ti", 0.458, 0.9503, 0.8888], ["O", 0.0391, 0.6346, 0.8496], ["O", 0.3536, 0.3566, 0.6898], ["O", 0.2313, 0.0281, 0.9165], ["Ti", 0.1466, 0.669, 0.9335], ["Ga", 0.5121, 0.8555, 0.9465], ["N", 0.7074, 0.1642, 0.796], ["Ga", 0.5328, 0.1602, 0.776], ["O", 0.0472, 0.4091, 0.7471], ["O", 0.1798, 0.3447, 0.9633], ["O", 0.3235, 0.2873, 0.9108]]}, "structure_after_r2scan": {"lattice_angstrom": [[9.228, 5.328, 0.0], [-9.228, 5.328, 0.0], [0.0, 0.0, 45.131]], "sites_fractional": [["Si", 0.001, 0.5031, 0.6077], ["Si", 0.1686, 0.8391, 0.6079], ["Si", 0.0008, 0.0035, 0.6067], ["Si", 0.1666, 0.3361, 0.6073], ["Si", 0.3347, 0.6715, 0.6071], ["Si", 0.3336, 0.1718, 0.6072], ["Si", 0.5005, 0.5054, 0.6085], ["Si", 0.6691, 0.8396, 0.607], ["Si", 0.5039, 0.0082, 0.6066], ["Si", 0.6666, 0.3377, 0.6065], ["Si", 0.8358, 0.6668, 0.6084], ["Si", 0.8343, 0.1712, 0.6067], ["C", 0.167, 0.6705, 0.5939], ["C", 0.3357, 0.0053, 0.5936], ["C", 0.167, 0.1701, 0.593], ["C", 0.3334, 0.503, 0.5937], ["C", 0.5018, 0.8388, 0.5934], ["C", 0.5008, 0.3385, 0.5933], ["C", 0.6693, 0.671, 0.5947], ["C", 0.8347, 0.0048, 0.5929], ["C", 0.6694, 0.1722, 0.593], ["C", 0.8347, 0.5021, 0.5932], ["C", 0.0002, 0.8356, 0.594], ["C", 0.0011, 0.3365, 0.5935], ["Si", 0.1665, 0.6671, 0.5519], ["Si", 0.3337, 0.0009, 0.5516], ["Si", 0.1667, 0.1673, 0.5514], ["Si", 0.3333, 0.5002, 0.5517], ["Si", 0.5001, 0.8341, 0.5515], ["Si", 0.5, 0.3343, 0.5516], ["Si", 0.6672, 0.6672, 0.5521], ["Si", 0.8336, 0.0008, 0.5513], ["Si", 0.6672, 0.1676, 0.5512], ["Si", 0.8336, 0.5003, 0.5516], ["Si", 0.9997, 0.8334, 0.5519], ["Si", 0.0001, 0.3338, 0.5515], ["C", 0.1667, 0.5, 0.5376], ["C", 0.3333, 0.8333, 0.5376], ["C", 0.1667, 1.0, 0.5376], ["C", 0.3333, 0.3333, 0.5376], ["C", 0.5, 0.6667, 0.5376], ["C", 0.5, 0.1667, 0.5376], ["C", 0.6667, 0.5, 0.5376], ["C", 0.8333, 0.8333, 0.5376], ["C", 0.6667, 1.0, 0.5376], ["C", 0.8333, 0.3333, 0.5376], ["C", 0.0, 0.6667, 0.5376], ["C", 0.0, 0.1667, 0.5376], ["Si", 0.1667, 0.5, 0.4956], ["Si", 0.3333, 0.8333, 0.4956], ["Si", 0.1667, 1.0, 0.4956], ["Si", 0.3333, 0.3333, 0.4956], ["Si", 0.5, 0.6667, 0.4956], ["Si", 0.5, 0.1667, 0.4956], ["Si", 0.6667, 0.5, 0.4956], ["Si", 0.8333, 0.8333, 0.4956], ["Si", 0.6667, 1.0, 0.4956], ["Si", 0.8333, 0.3333, 0.4956], ["Si", 0.0, 0.6667, 0.4956], ["Si", 0.0, 0.1667, 0.4956], ["C", 0.1667, 0.6667, 0.4817], ["C", 0.3333, 0.0, 0.4817], ["C", 0.1667, 0.1667, 0.4817], ["C", 0.3333, 0.5, 0.4817], ["C", 0.5, 0.8333, 0.4817], ["C", 0.5, 0.3333, 0.4817], ["C", 0.6667, 0.6667, 0.4817], ["C", 0.8333, 0.0, 0.4817], ["C", 0.6667, 0.1667, 0.4817], ["C", 0.8333, 0.5, 0.4817], ["C", 0.0, 0.8333, 0.4817], ["C", 0.0, 0.3333, 0.4817], ["Si", 0.1667, 0.6667, 0.4398], ["Si", 0.3333, 0.0, 0.4398], ["Si", 0.1667, 0.1667, 0.4398], ["Si", 0.3333, 0.5, 0.4398], ["Si", 0.5, 0.8333, 0.4398], ["Si", 0.5, 0.3333, 0.4398], ["Si", 0.6667, 0.6667, 0.4398], ["Si", 0.8333, 0.0, 0.4398], ["Si", 0.6667, 0.1667, 0.4398], ["Si", 0.8333, 0.5, 0.4398], ["Si", 0.0, 0.8333, 0.4398], ["Si", 0.0, 0.3333, 0.4398], ["C", 1.0, 0.5, 0.426], ["C", 0.1667, 0.8333, 0.426], ["C", 0.0, 0.0, 0.426], ["C", 0.1667, 0.3333, 0.426], ["C", 0.3333, 0.6667, 0.426], ["C", 0.3333, 0.1667, 0.426], ["C", 0.5, 0.5, 0.426], ["C", 0.6667, 0.8333, 0.426], ["C", 0.5, 1.0, 0.426], ["C", 0.6667, 0.3333, 0.426], ["C", 0.8333, 0.6667, 0.426], ["C", 0.8333, 0.1667, 0.426], ["Si", 1.0, 0.5, 0.3841], ["Si", 0.1667, 0.8333, 0.3841], ["Si", 0.0, 0.0, 0.3841], ["Si", 0.1667, 0.3333, 0.3841], ["Si", 0.3333, 0.6667, 0.3841], ["Si", 0.3333, 0.1667, 0.3841], ["Si", 0.5, 0.5, 0.3841], ["Si", 0.6667, 0.8333, 0.3841], ["Si", 0.5, 1.0, 0.3841], ["Si", 0.6667, 0.3333, 0.3841], ["Si", 0.8333, 0.6667, 0.3841], ["Si", 0.8333, 0.1667, 0.3841], ["C", 0.1667, 0.6667, 0.3701], ["C", 0.3333, 0.0, 0.3701], ["C", 0.1667, 0.1667, 0.3701], ["C", 0.3333, 0.5, 0.3701], ["C", 0.5, 0.8333, 0.3701], ["C", 0.5, 0.3333, 0.3701], ["C", 0.6667, 0.6667, 0.3701], ["C", 0.8333, 0.0, 0.3701], ["C", 0.6667, 0.1667, 0.3701], ["C", 0.8333, 0.5, 0.3701], ["C", 0.0, 0.8333, 0.3701], ["C", 0.0, 0.3333, 0.3701], ["H", 0.1667, 0.6667, 0.3464], ["H", 0.3333, 0.0, 0.3464], ["H", 0.1667, 0.1667, 0.3464], ["H", 0.3333, 0.5, 0.3464], ["H", 0.5, 0.8333, 0.3464], ["H", 0.5, 0.3333, 0.3464], ["H", 0.6667, 0.6667, 0.3464], ["H", 0.8333, 0.0, 0.3464], ["H", 0.6667, 0.1667, 0.3464], ["H", 0.8333, 0.5, 0.3464], ["H", 0.0, 0.8333, 0.3464], ["H", 0.0, 0.3333, 0.3464], ["Si", 0.9981, 0.4993, 0.9997], ["Si", 0.1645, 0.8259, 0.0004], ["Si", 0.9994, 0.9982, 0.9998], ["Si", 0.1671, 0.3316, 0.0003], ["Si", 0.333, 0.6632, 0.0002], ["Si", 0.3266, 0.1616, 1.0], ["Si", 0.4963, 0.4962, 0.9993], ["Si", 0.6661, 0.8301, 0.9997], ["Si", 0.4994, 0.001, 0.0008], ["Si", 0.6664, 0.3281, 0.9993], ["Si", 0.8284, 0.6591, 0.9992], ["Si", 0.8316, 0.162, 0.0009], ["C", 0.1656, 0.6621, 0.0141], ["C", 0.33, 0.9963, 0.0141], ["C", 0.1642, 0.1649, 0.0143], ["C", 0.3325, 0.4979, 0.0146], ["C", 0.4989, 0.8321, 0.0138], ["C", 0.4981, 0.3292, 0.0124], ["C", 0.6647, 0.6627, 0.0132], ["C", 0.8329, 0.9965, 0.0139], ["C", 0.6663, 0.1643, 0.0146], ["C", 0.8314, 0.496, 0.014], ["C", 0.9975, 0.8285, 0.0125], ["C", 0.999, 0.3319, 0.0128], ["Si", 0.1666, 0.6657, 0.0559], ["Si", 0.3326, 0.9992, 0.0558], ["Si", 0.1663, 0.1665, 0.0559], ["Si", 0.3333, 0.4998, 0.056], ["Si", 0.4996, 0.833, 0.0557], ["Si", 0.4998, 0.3327, 0.0552], ["Si", 0.6662, 0.6657, 0.0554], ["Si", 0.8332, 0.9993, 0.0557], ["Si", 0.6665, 0.1664, 0.0561], ["Si", 0.8328, 0.499, 0.0557], ["Si", 0.9993, 0.8323, 0.0552], ["Si", 0.9999, 0.3334, 0.0555], ["C", 0.1667, 0.5, 0.0696], ["C", 0.3333, 0.8333, 0.0696], ["C", 0.1667, 1.0, 0.0696], ["C", 0.3333, 0.3333, 0.0696], ["C", 0.5, 0.6667, 0.0696], ["C", 0.5, 0.1667, 0.0696], ["C", 0.6667, 0.5, 0.0696], ["C", 0.8333, 0.8333, 0.0696], ["C", 0.6667, 1.0, 0.0696], ["C", 0.8333, 0.3333, 0.0696], ["C", 0.0, 0.6667, 0.0696], ["C", 0.0, 0.1667, 0.0696], ["Si", 0.1667, 0.5, 0.1116], ["Si", 0.3333, 0.8333, 0.1116], ["Si", 0.1667, 1.0, 0.1116], ["Si", 0.3333, 0.3333, 0.1116], ["Si", 0.5, 0.6667, 0.1116], ["Si", 0.5, 0.1667, 0.1116], ["Si", 0.6667, 0.5, 0.1116], ["Si", 0.8333, 0.8333, 0.1116], ["Si", 0.6667, 1.0, 0.1116], ["Si", 0.8333, 0.3333, 0.1116], ["Si", 0.0, 0.6667, 0.1116], ["Si", 0.0, 0.1667, 0.1116], ["C", 0.1667, 0.6667, 0.1256], ["C", 0.3333, 0.0, 0.1256], ["C", 0.1667, 0.1667, 0.1256], ["C", 0.3333, 0.5, 0.1256], ["C", 0.5, 0.8333, 0.1256], ["C", 0.5, 0.3333, 0.1256], ["C", 0.6667, 0.6667, 0.1256], ["C", 0.8333, 0.0, 0.1256], ["C", 0.6667, 0.1667, 0.1256], ["C", 0.8333, 0.5, 0.1256], ["C", 0.0, 0.8333, 0.1256], ["C", 0.0, 0.3333, 0.1256], ["Si", 0.1667, 0.6667, 0.1674], ["Si", 0.3333, 0.0, 0.1674], ["Si", 0.1667, 0.1667, 0.1674], ["Si", 0.3333, 0.5, 0.1674], ["Si", 0.5, 0.8333, 0.1674], ["Si", 0.5, 0.3333, 0.1674], ["Si", 0.6667, 0.6667, 0.1674], ["Si", 0.8333, 0.0, 0.1674], ["Si", 0.6667, 0.1667, 0.1674], ["Si", 0.8333, 0.5, 0.1674], ["Si", 0.0, 0.8333, 0.1674], ["Si", 0.0, 0.3333, 0.1674], ["C", 1.0, 0.5, 0.1812], ["C", 0.1667, 0.8333, 0.1812], ["C", 0.0, 0.0, 0.1812], ["C", 0.1667, 0.3333, 0.1812], ["C", 0.3333, 0.6667, 0.1812], ["C", 0.3333, 0.1667, 0.1812], ["C", 0.5, 0.5, 0.1812], ["C", 0.6667, 0.8333, 0.1812], ["C", 0.5, 1.0, 0.1812], ["C", 0.6667, 0.3333, 0.1812], ["C", 0.8333, 0.6667, 0.1812], ["C", 0.8333, 0.1667, 0.1812], ["Si", 1.0, 0.5, 0.2232], ["Si", 0.1667, 0.8333, 0.2232], ["Si", 0.0, 0.0, 0.2232], ["Si", 0.1667, 0.3333, 0.2232], ["Si", 0.3333, 0.6667, 0.2232], ["Si", 0.3333, 0.1667, 0.2232], ["Si", 0.5, 0.5, 0.2232], ["Si", 0.6667, 0.8333, 0.2232], ["Si", 0.5, 1.0, 0.2232], ["Si", 0.6667, 0.3333, 0.2232], ["Si", 0.8333, 0.6667, 0.2232], ["Si", 0.8333, 0.1667, 0.2232], ["C", 0.1667, 0.6667, 0.2371], ["C", 0.3333, 0.0, 0.2371], ["C", 0.1667, 0.1667, 0.2371], ["C", 0.3333, 0.5, 0.2371], ["C", 0.5, 0.8333, 0.2371], ["C", 0.5, 0.3333, 0.2371], ["C", 0.6667, 0.6667, 0.2371], ["C", 0.8333, 0.0, 0.2371], ["C", 0.6667, 0.1667, 0.2371], ["C", 0.8333, 0.5, 0.2371], ["C", 0.0, 0.8333, 0.2371], ["C", 0.0, 0.3333, 0.2371], ["H", 0.1667, 0.6667, 0.2608], ["H", 0.3333, 0.0, 0.2608], ["H", 0.1667, 0.1667, 0.2608], ["H", 0.3333, 0.5, 0.2608], ["H", 0.5, 0.8333, 0.2608], ["H", 0.5, 0.3333, 0.2608], ["H", 0.6667, 0.6667, 0.2608], ["H", 0.8333, 0.0, 0.2608], ["H", 0.6667, 0.1667, 0.2608], ["H", 0.8333, 0.5, 0.2608], ["H", 0.0, 0.8333, 0.2608], ["H", 0.0, 0.3333, 0.2608], ["O", 0.949, 0.2744, 0.8576], ["Ti", 0.9967, 0.3235, 0.899], ["Ti", 0.4777, 0.3966, 0.8967], ["O", 0.6546, 0.0121, 0.691], ["Ti", 0.8046, 0.4884, 0.9385], ["O", 0.027, 0.1924, 0.9149], ["O", 0.4756, 0.4908, 0.9631], ["Ga", 0.2802, 0.0986, 0.739], ["O", 0.6795, 0.864, 0.6433], ["O", 0.5032, 0.906, 0.7554], ["O", 0.3268, 0.538, 0.7491], ["O", 0.1818, 0.4754, 0.6935], ["Ga", 0.3348, 0.723, 0.7696], ["N", 0.3377, 0.6612, 0.9608], ["Ti", 0.1989, 0.3802, 0.7263], ["N", 0.4726, 0.1633, 0.7452], ["O", 0.2637, 0.4875, 0.8387], ["Ti", 0.8175, 0.7062, 0.8207], ["O", 0.7931, 0.8583, 0.8086], ["N", 0.3496, 0.6802, 0.6453], ["O", 0.959, 0.8409, 0.7406], ["O", 0.0049, 0.0038, 0.9637], ["Ti", 0.9767, 0.0495, 0.7257], ["Ti", 0.3135, 0.0851, 0.8767], ["O", 0.2752, 0.743, 0.8113], ["N", 0.8317, 0.3248, 0.912], ["Ti", 0.459, 0.8555, 0.6688], ["Ga", 0.794, 0.219, 0.8287], ["O", 0.6561, 0.3333, 0.6432], ["O", 0.3452, 0.878, 0.6935], ["O", 0.4893, 0.8033, 0.859], ["Ga", 0.3276, 0.992, 0.9477], ["O", 0.8337, 0.8924, 0.6987], ["O", 0.6543, 0.5286, 0.8141], ["O", 0.8406, 0.0615, 0.7504], ["N", 0.1807, 0.909, 0.8587], ["Ti", 0.1589, 0.1529, 0.6684], ["O", 0.1648, 0.1856, 0.7423], ["O", 0.9518, 0.3449, 0.8028], ["N", 0.4953, 0.7078, 0.7941], ["O", 0.9953, 0.4931, 0.6441], ["Ga", 0.1719, 0.8605, 0.6826], ["O", 0.1771, 0.8163, 0.9635], ["O", 0.738, 0.5494, 0.7045], ["O", 0.8422, 0.6488, 0.6444], ["N", 0.9795, 0.7254, 0.8029], ["O", 0.5627, 0.2633, 0.6935], ["Ga", 0.0806, 0.4377, 0.8337], ["Ga", 0.0455, 0.8221, 0.8911], ["O", 0.8472, 0.3539, 0.6877], ["Ga", 0.3914, 0.6744, 0.8295], ["N", 0.9903, 0.6346, 0.9084], ["Ga", 0.6005, 0.8762, 0.7223], ["Ti", 0.676, 0.8859, 0.7841], ["O", 0.1591, 0.3337, 0.6445], ["O", 0.0011, 0.5201, 0.9628], ["O", 0.476, 0.0779, 0.8795], ["Ti", 0.8626, 0.5213, 0.8752], ["Ti", 0.3254, 0.4932, 0.9424], ["O", 0.8327, 0.1728, 0.6445], ["Ga", 0.5129, 0.5891, 0.7634], ["Ga", 0.0101, 0.3514, 0.6701], ["N", 0.5015, 0.0084, 0.9617], ["Ti", 0.6171, 0.3424, 0.733], ["N", 0.6596, 0.7663, 0.7458], ["Ga", 0.7809, 0.7221, 0.722], ["Ga", 0.1297, 0.7597, 0.83], ["O", 0.7572, 0.3134, 0.7532], ["Ti", 0.3697, 0.5529, 0.6707], ["Ti", 0.872, 0.5478, 0.6748], ["O", 0.1685, 0.7014, 0.7532], ["O", 0.6589, 0.8286, 0.964], ["Ti", 0.7058, 0.1728, 0.939], ["N", 0.3269, 0.1854, 0.6454], ["O", 0.504, 0.1884, 0.8076], ["O", 0.3196, 0.7962, 0.9132], ["O", 0.7374, 0.3464, 0.8469], ["N", 0.0, 0.0181, 0.6451], ["N", 0.4924, 0.504, 0.6468], ["Ti", 0.4728, 0.3376, 0.6672], ["O", 0.8233, 0.1558, 0.9644], ["O", 0.0216, 0.6845, 0.6933], ["Ti", 0.8363, 0.0003, 0.6664], ["O", 0.4279, 0.5258, 0.9057], ["O", 0.4867, 0.7204, 0.694], ["O", 0.6819, 0.4665, 0.9036], ["O", 0.1736, 0.025, 0.6998], ["O", 0.8155, 0.6301, 0.9631], ["O", 0.8548, 0.6777, 0.8608], ["Ti", 0.073, 0.7935, 0.7646], ["Ti", 0.577, 0.3432, 0.8289], ["N", 0.0042, 0.1715, 0.6929], ["O", 0.9746, 0.9343, 0.905], ["O", 0.1564, 0.4927, 0.9157], ["O", 0.4409, 0.3023, 0.859], ["O", 0.6181, 0.9738, 0.9142], ["N", 0.683, 0.3205, 0.9608], ["O", 0.1772, 0.8518, 0.6431], ["O", 0.2135, 0.971, 0.7707], ["O", 0.3045, 0.1385, 0.964], ["O", 0.5214, 0.0232, 0.6434], ["Ga", 0.6739, 0.1971, 0.6709], ["O", 0.5622, 0.4556, 0.7535], ["Ti", 0.0966, 0.0751, 0.9288], ["Ti", 0.8725, 0.2479, 0.7661], ["Ti", 0.4691, 0.903, 0.8876], ["O", 0.0296, 0.5683, 0.8507], ["O", 0.337, 0.3484, 0.6933], ["O", 0.2233, 0.9819, 0.9143], ["Ti", 0.1466, 0.6465, 0.9335], ["Ga", 0.5122, 0.8431, 0.9475], ["N", 0.6978, 0.0838, 0.7973], ["Ga", 0.5383, 0.0912, 0.7756], ["O", 0.0367, 0.347, 0.7451], ["O", 0.1818, 0.3409, 0.9639], ["O", 0.3161, 0.2337, 0.9078]]}, "definitions": "The barrier for holes is the channel's valence edge less the insulator's, and that for electrons is the insulator's conduction edge less the channel's. By our own rule, the glass's valence edge passes over one filled level for every 20 anions, which in oxides usually puts it 0.2 to 0.7 eV under the highest, and with nitrogen can put it further. Its conduction edge passes over up to as many empty levels that are spread over fewer than ten atoms.", "run_times": ["r²SCAN and HSE06 on the channel's crystal (8 atoms): 8 s on 16 vCPUs (Intel Xeon).", "melt, quench and vibrations of the glass with PET-MAD, 6 runs (113 atoms): 3,117 to 3,287 s each on 4 vCPUs (AMD EPYC).", "r²SCAN relaxation of the glass in the DFT code, 6 runs (113 atoms): 217 to 838 s each on 16 vCPUs (AMD EPYC, Intel Xeon).", "levels of the glass in the DFT code, once with HSE06 and twice with dielectric-dependent PBE0, 6 runs (113 atoms): 338 to 875 s each on 16 vCPUs (AMD EPYC, Intel Xeon).", "melt and quench of the insulator on the channel with PET-MAD, 10 runs (284 atoms): 947 to 1,923 s each on 16 vCPUs (AMD EPYC).", "r²SCAN relaxation of the stack in the DFT code, 10 runs (380 atoms): 244 to 618 s each on 16 vCPUs (Intel Xeon)."]}